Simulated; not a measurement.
{"material": "amorphous Sb₅₈Ga₆Te₃₀S₆", "family": "infrared chalcogenide glasses", "design": {"base": "Sb", "second": "S", "second_percent": 6, "third": "Te", "third_percent": 30, "fourth": "Ga", "fourth_percent": 6}, "nominal_atomic_percent": {"Ga": 6.0, "S": 6.0, "Sb": 58.0, "Te": 30.0}, "method": "One cell of this glass, which learned potentials quenched from the melt and DFT then relaxed. One cell's values scatter about the glass's. The melts were cooled under a load, which was chosen to bring six trial glasses near their measured densities. So fast a quench leaves more disorder than a real glass has, and the composition may really crystallise or unmix. VASP then calculated the cells in r²SCAN+rVV10 at one k-point, without spin. A cell counts as relaxed if no force is over 0.15 eV/Å. A learned potential proposes how the ions follow a strain or a field, and directions in which it slides are pinned. That can leave one cell's modulus a fifth too high. The moduli are Voigt's averages, an upper bound. Neighbours are counted within 0.4 Å of the sum of their covalent radii but not across four-membered rings, and their means are over the atoms. The mean bond length averages each kind of bond's median. The formation energy is from the elements' crystals and molecules, whose runs had their own cutoff and k-meshes, with no correction. The electrons' responses are plain r²SCAN's. The spectrum is of independent electrons on a finer mesh, with the empty bands raised by HSE06's shift. Tauc's line is fitted where α is 100,000 to 400,000 per cm. The index is at 1550 nm, from that spectrum alone. The index leaves out the defects' absorption, below the Tauc gap or under 0.25 eV in r²SCAN. A nearly gapless cell's index can be a fifth from the others'.", "check_against_measurements": {"summary": "Against measurements on chalcogenide films and glasses, this method's mean error, and its root-mean-square error in a change, were: density 3% low and 4% (32 cases, and 1 with no value); Young's modulus 14% low and 20% (32 cases); index 7% high and 11% (18 cases); dielectric constant κ 4% high and 24% (8 cases, and 2 with no value); Tauc gap 22% low and 29% (27 cases). Over amorphous materials of all sorts, they were 1% high and 2% for 50 bond lengths, and 1% high and 13% for 53 coordination numbers. Between like materials the Tauc gap did no better than predicting no change. There were too few cases to judge dielectric constant κ. No formation energy or thermal conductivity was compared.", "properties": {"density": {"bar": "met", "least_change_taken_as_resolved": "10%"}, "Young's modulus": {"bar": "missed, with an error in a change of 20%, against a bar of 13% and 44% for predicting no change", "least_change_taken_as_resolved": "22%"}, "refractive index": {"bar": "missed, with an error in a change of 11%, against a bar of 3.5% and 22% for predicting no change", "least_change_taken_as_resolved": "13%"}, "mean bond length": {"bar": "missed, with an error in a change of 2.7% among films, against a bar of 2% and 22% for predicting no change", "least_change_taken_as_resolved": "4%"}, "mean coordination number": {"bar": "missed, with an error in a change of 13% (15% among films), against a bar of 10% and 69% for predicting no change", "least_change_taken_as_resolved": "17%"}}, "failed": {"Tauc gap, between like materials": "an error in a change of 29%, against a bar of 9% and 24% for predicting no change"}}, "atoms_in_the_cell": {"Ga": 6, "S": 6, "Sb": 58, "Te": 30}, "density_g_per_cm3": 5.809, "youngs_modulus_gpa": 25.078, "mean_coordination": 2.96, "mean_bond_length_angstrom": 2.832, "formation_energy_ev_per_atom": 0.005, "refractive_index": 5.376, "bulk_modulus_gpa": 19.717, "shear_modulus_gpa": 9.735, "hse06_gap_between_levels_at_gamma_ev": 0.298, "failures": ["It gave no response to a field. The electrons didn't reach self-consistency."], "structure_from_the_learned_potential": {"cubic_cell_side_angstrom": 14.647, "positions_angstrom": {"Ga": [[10.828, 11.424, 3.105], [9.973, 10.394, 12.588], [4.273, 0.411, 8.538], [12.804, 11.798, 11.606], [10.752, 9.582, 9.205], [5.489, 7.071, 2.963]], "S": [[8.076, 10.292, 13.827], [10.736, 12.464, 12.15], [11.108, 12.22, 1.029], [8.957, 9.642, 10.585], [11.319, 0.929, 0.197], [2.209, 13.958, 8.149]], "Sb": [[11.625, 8.423, 13.271], [8.469, 11.041, 6.187], [4.251, 10.614, 12.735], [14.558, 5.815, 12.504], [6.52, 3.629, 4.73], [13.584, 13.893, 5.737], [9.538, 7.039, 11.379], [5.853, 8.415, 11.628], [13.695, 8.623, 2.495], [14.307, 7.868, 7.068], [11.874, 8.518, 5.684], [11.03, 7.551, 1.768], [9.652, 4.341, 1.849], [12.127, 3.193, 0.763], [5.687, 4.116, 10.914], [8.356, 7.405, 14.052], [14.524, 10.758, 7.936], [8.644, 2.144, 3.5], [1.562, 8.213, 12.67], [9.623, 13.917, 9.475], [6.936, 2.52, 7.465], [2.383, 9.703, 1.88], [5.059, 10.355, 0.865], [6.847, 11.799, 12.102], [3.285, 5.593, 3.112], [3.508, 1.959, 12.11], [2.253, 9.235, 4.774], [12.642, 14.024, 1.603], [5.896, 14.632, 6.463], [8.449, 1.348, 13.41], [8.219, 4.447, 14.01], [2.33, 4.491, 13.477], [0.805, 0.551, 3.98], [1.636, 13.598, 10.603], [5.471, 7.574, 0.352], [0.906, 6.572, 4.549], [4.106, 2.842, 3.124], [4.322, 3.135, 8.519], [12.918, 4.238, 6.638], [12.001, 5.989, 4.245], [1.282, 1.897, 10.17], [14.149, 9.481, 14.34], [6.721, 7.742, 6.998], [12.905, 6.091, 8.894], [11.543, 0.489, 4.111], [2.975, 7.603, 8.781], [13.083, 1.58, 7.864], [5.797, 1.389, 14.499], [2.56, 11.552, 7.116], [1.385, 12.443, 2.128], [10.037, 3.358, 9.97], [7.816, 1.546, 10.576], [1.67, 0.52, 13.918], [3.816, 6.45, 11.314], [11.934, 1.241, 10.494], [5.09, 8.919, 4.846], [2.516, 6.825, 0.505], [2.705, 2.025, 5.599]], "Te": [[3.541, 13.583, 0.653], [12.925, 9.264, 10.715], [0.895, 5.24, 9.834], [5.297, 9.442, 8.914], [4.834, 14.195, 10.997], [1.454, 4.385, 6.479], [4.56, 5.933, 6.831], [2.855, 13.136, 4.498], [13.217, 2.773, 3.406], [7.506, 13.364, 14.301], [5.533, 4.199, 0.516], [1.44, 2.791, 0.961], [7.234, 12.777, 8.159], [7.634, 6.185, 4.173], [9.232, 13.082, 4.402], [10.841, 4.534, 12.445], [6.089, 11.421, 4.315], [14.256, 6.11, 1.131], [13.323, 11.328, 4.126], [7.596, 5.753, 9.534], [13.638, 13.213, 9.562], [1.882, 10.382, 9.914], [14.589, 12.136, 13.508], [11.044, 11.641, 7.678], [10.239, 1.133, 7.35], [13.958, 2.234, 12.181], [10.25, 7.45, 7.772], [9.255, 9.32, 3.039], [6.575, 0.521, 2.453], [10.161, 4.407, 5.8]]}}, "structure_relaxed_by_dft": {"cubic_cell_side_angstrom": 14.87, "positions_angstrom": {"Ga": [[11.042, 11.582, 3.183], [10.065, 10.606, 12.698], [4.396, 0.43, 8.752], [12.992, 11.967, 11.742], [10.785, 9.739, 9.37], [5.501, 6.886, 2.804]], "S": [[8.2, 10.501, 13.963], [10.904, 12.673, 12.224], [11.297, 12.432, 1.115], [9.013, 9.857, 10.739], [11.248, 0.955, 0.542], [2.242, 14.237, 8.407]], "Sb": [[11.77, 8.619, 13.272], [8.456, 11.167, 6.167], [4.33, 10.92, 12.938], [14.828, 5.888, 12.53], [6.654, 3.591, 4.783], [13.888, 14.169, 5.836], [9.51, 7.074, 11.718], [5.819, 8.682, 11.674], [14.016, 8.86, 2.469], [14.485, 8.071, 7.163], [11.94, 8.79, 5.94], [11.393, 7.597, 1.986], [9.814, 4.405, 1.9], [12.277, 3.166, 0.832], [6.014, 3.95, 11.201], [8.471, 7.346, 14.51], [14.69, 11.026, 8.041], [8.914, 2.23, 3.603], [1.736, 8.181, 12.736], [9.877, 13.937, 9.497], [6.974, 2.494, 7.502], [2.516, 9.881, 1.846], [5.206, 10.463, 0.813], [6.979, 11.975, 12.327], [3.187, 5.564, 3.127], [3.638, 1.825, 12.35], [2.423, 9.581, 4.768], [12.841, 14.241, 1.622], [5.876, 14.813, 6.555], [8.584, 1.348, 13.559], [8.249, 4.485, 14.371], [2.308, 4.489, 13.574], [0.925, 0.595, 4.134], [1.675, 13.783, 10.834], [5.608, 7.653, 0.209], [0.941, 7.036, 4.61], [4.159, 2.886, 3.454], [4.477, 3.172, 8.776], [13.097, 4.276, 6.721], [12.231, 6.272, 4.483], [1.307, 1.847, 10.523], [14.273, 9.524, 14.471], [6.76, 7.873, 6.922], [13.177, 6.19, 8.981], [11.818, 0.474, 4.209], [3.078, 7.858, 8.676], [13.239, 1.586, 7.916], [5.989, 1.379, 14.837], [2.527, 11.849, 7.344], [1.534, 12.598, 2.142], [10.199, 3.408, 10.119], [7.891, 1.688, 10.765], [1.815, 0.401, 14.11], [3.773, 6.711, 11.245], [12.082, 1.249, 10.586], [5.212, 8.961, 4.663], [2.416, 6.799, 0.422], [2.694, 2.129, 5.897]], "Te": [[3.698, 13.847, 0.764], [13.044, 9.438, 10.846], [0.876, 5.272, 9.867], [5.346, 9.66, 8.935], [4.87, 14.292, 11.157], [1.341, 4.492, 6.434], [4.609, 6.0, 6.93], [2.846, 13.327, 4.591], [13.371, 2.816, 3.468], [7.642, 13.654, 14.472], [5.693, 4.226, 0.761], [1.43, 2.758, 0.779], [7.337, 12.975, 8.159], [7.605, 6.206, 4.268], [9.511, 13.236, 4.564], [10.912, 4.651, 12.588], [6.223, 11.54, 4.34], [14.467, 6.268, 1.006], [13.5, 11.352, 4.235], [7.607, 5.875, 9.823], [13.902, 13.441, 9.757], [1.864, 10.558, 9.971], [14.573, 12.248, 13.821], [11.17, 11.865, 7.88], [10.413, 1.13, 7.468], [14.059, 2.199, 12.387], [10.33, 7.595, 7.953], [9.537, 9.415, 3.063], [7.019, 0.473, 2.464], [10.308, 4.645, 5.866]]}}, "run_times": ["melt and quench on a learned NEP in LAMMPS, and an anneal on PET-MAD-S 1.6, 6 runs (100 atoms): 898 to 1,168 s each on 4 vCPUs (AMD EPYC).", "r²SCAN+rVV10 relaxation in VASP, 6 runs (100 atoms): 703 to 1,466 s each on 16 vCPUs (AMD EPYC, Intel Xeon).", "a step, with no result, 4 runs: 116 to 14,931 s each on 16 vCPUs (AMD EPYC).", "r²SCAN+rVV10 elastic constants in VASP, 6 runs (100 atoms): 1,025 to 2,136 s each on 16 vCPUs (AMD EPYC).", "HSE06 levels in VASP, 4 runs (100 atoms): 193 to 251 s each on 16 vCPUs (AMD EPYC, Intel Xeon).", "r²SCAN optical spectrum in VASP, 4 runs (100 atoms): 513 to 861 s each on 16 vCPUs (AMD EPYC)."]}